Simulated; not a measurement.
{"formula": "Sr2LaUS6", "space_group": "P2_1/c", "property": "magnetic ordering temperature, exchange couplings and magnons", "method": {"name": "r²SCAN+rVV10 fit to collinear orders' energies, with a classical Monte Carlo", "program": "The DFT code and UppASD 6.0.2", "known_error": "Our tests had too few crystals with such spins to give its error."}, "notes": ["The couplings are from the energies of collinear orders, with the relaxed crystal held. 13 runs were made, in cells of up to 40 atoms. The k-meshes have 12 to 24 points.", "The Curie–Weiss temperature is much rougher than an ordering temperature, and can have the wrong sign where couplings compete.", "With the same couplings, quantum spins S would have mean-field and Curie–Weiss temperatures (S + 1)/S times as large as these classical ones.", "The remaining notes are on the crystal's structure and ground state.", "A partly filled 5f shell has several states in r²SCAN, and a calculation can end in one that is up to 0.1 eV per atom above the lowest, with another gap and another ranking of the magnetic orders.", "The ground state's moments on uranium are the spins alone, without the orbital moments that spin–orbit coupling brings. The real moments on uranium, and their order, may be quite different, or they may vanish.", "r²SCAN puts the filled 5f levels of uranium too high and the empty ones too low, so the real gap may be much wider than r²SCAN's.", "With spin–orbit coupling a gap in r²SCAN+rVV10 is usually too narrow, so it needn't be nearer the real one than the gap without.", "r²SCAN+rVV10 can choose the wrong magnetic order, or give one to a crystal that really has none."], "caution": "Some of these results are doubtful; see the notes after them.", "values": {"neel_temperature_K": null}, "structure": {"cell": {"a": 6.975, "b": 7.542, "c": 12.352, "beta": 124.11}, "sites": [["Sr", "4e", 0.2791, 0.0832, 0.75], ["La", "2a", 0, 0, 0], ["U", "2d", 0.5, 0, 0.5], ["S", "4e", 0.1348, 0.0471, 0.2624], ["S", "4e", 0.2606, 0.6811, 0.0634], ["S", "4e", 0.3969, 0.2037, 0.0695]], "relaxed_in": "r²SCAN+rVV10", "starting_structure": "a calculated one from the Alexandria database"}, "ground_state": {"method": "r²SCAN+rVV10", "program": "dft", "energy_above_hull_meV_per_atom": 41, "magnetic_order": "antiferromagnetic"}, "notes_on_the_results": {"notes": ["The fit is too poor for any of the figures below to be given as a value. Such a misfit comes from couplings of more than two spins, from orbitals that are filled differently in different orders, or from longer couplings than could be fitted.", "They are fitted to E = −Σ J e·e over pairs of unit vectors, so a positive J favours parallel spins. There are 4 couplings, out to 7.5 Å, which take in those of longer bonds. Of the couplings, 3 are too small to tell from none, and taken as none. The fit misses the energies by 0.36 meV per spin, where those energies span 1.2 meV per spin. The spins are U 1.0 μB, by the orders' net moments. Spin–orbit coupling is left out, and the functional describes the f moments of U badly, so what follows may be far from the truth.", "The chief couplings in meV, each with the first atom's number of such neighbours and how their spins lie: U–U −0.31 (2 at 6.98 Å, opposed).", "All of one atom's couplings add up to: U +0.62 meV. In such a sum each counts as positive where it favours this order. In the model, parallel spins lie 0.62 meV per spin above this order, with the structure held.", "In the model this order is stable against every small turn, so no spiral, canting or other order lies lower.", "In a classical Monte Carlo (UppASD) it orders at 0.06 K, against 2.4 K in mean field. Its couplings of over a twentieth of the strongest join the spins only into chains. The Monte Carlo's figure then rests on what little holds the order together, and on the shape of the sample that was simulated, so it isn't given as a value. Whether and where the real crystal orders would also depend on quantum fluctuations and on the anisotropy, which is left out. The Curie–Weiss temperature is −2.4 K for these classical spins.", "Magnons, by UppASD's linear spin-wave theory without anisotropy: their band is 1.2 meV wide, and long waves travel at 1.3 km/s in the fastest direction. The long waves' speed in the slowest direction couldn't be settled.", "The remaining notes are on the crystal's structure and ground state.", "The ground state's band edges weren't searched for again with spin–orbit coupling, so its gap with that may be too wide."]}, "run_times": {"this_property": ["r²SCAN+rVV10 single point, 13 runs (spin-polarised): from 15 s to 56 s (both of those: 40 atoms, 12 k-points) on 16 vCPUs, summing to 6.3 min.", "UppASD, classical Heisenberg Monte Carlo temperature scan with the model's ground state and spin waves (4 spins and 4 couplings per cell, supercells of some thousands of spins): 29 s on 16 vCPUs (AMD EPYC).", "Together these used 1.8 vCPU-hours."]}}